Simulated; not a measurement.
{"formula": "SmScO3", "space_group": "Pnma", "property": "the gap and the moments in a hybrid functional", "method": {"name": "a hybrid functional, starting from the crystal as relaxed in r²SCAN", "program": "dft", "settings": {"hybrid": "r2SCAN0"}, "run_in": "r²SCAN0", "as_run": ["The DFT code calculated the crystal as relaxed in r²SCAN, with no atom moved, in r²SCAN0, which has 25% exact exchange at every range, with the rest of exchange and correlation from r²SCAN."], "in_general": "Bands and any moments are made self-consistent in the hybrid from the ground state's magnetic order, with atoms held and without spin–orbit coupling. The less a crystal screens, the more exact exchange it needs. In our tests against 125 nonmagnetic solids' measured gaps, HSE06 was mostly nearer where PBE0 gave under 5 eV, which averaged 0.5 too wide. PBE0 was nearer above. Beyond 6.5 eV both fell short. The DFT code gives the levels and the moments, and our own scripts find the band edges among them.", "caveats": ["The 4f electrons of Sm are held in the core, so these bands lack their levels, some of which may really lie inside a gap.", "Our PAW files hold the 4f electrons of Sm in the core, as those of a trivalent ion, so its 4f moments and levels are left out unless a method treats that shell by name."]}, "notes": ["The DFT code calculated the crystal as relaxed in r²SCAN, with no atom moved, in r²SCAN0, which has 25% exact exchange at every range, with the rest of exchange and correlation from r²SCAN.", "The 4f electrons of Sm are held in the core, so these bands lack their levels, some of which may really lie inside a gap."], "values": {"band_gap_by_r²SCAN0_in_eV": 7.39}, "structure": {"cell": {"a": 5.774, "b": 7.966, "c": 5.513}, "sites": [["Sm", "4c", 0.0603, 0.25, 0.4825], ["Sc", "4a", 0, 0, 0], ["O", "4c", 0.4542, 0.25, 0.6167], ["O", "8d", 0.1971, 0.5612, 0.6952]], "relaxed_in": "r²SCAN", "starting_structure": "a measured one from the Crystallography Open Database"}, "notes_on_the_results": {"notes": ["Band gap (r²SCAN0): 7.39 eV, direct, at Γ. r²SCAN's own gap is 4.99 eV, and direct."]}, "run_times": {"this_calculation": ["r²SCAN0 single point with band energies (20 atoms, 24 k-points, bands at 4 k-points): 89 s on 16 vCPUs (AMD EPYC)."]}}